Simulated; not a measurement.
{"formula": "Zn(HSeO3)2", "space_group": "P2_1/c", "property": "electric field gradients and quadrupole couplings", "method": {"name": "r²SCAN", "program": "dft", "known_error": "In our tests on 74 crystals, 83 quadrupole couplings of various elements lay typically 10% from the measured ones, and within 25% four times in five, though small ones can be far off."}, "notes": ["The gradients are for atoms at rest. Vzz is the tensor's principal value of largest size. A coupling is the size of eQVzz/h, for the isotope's tabulated quadrupole moment Q (Stone, IAEA, INDC(NDS)-0833, 2021). A site's number counts its element's sites in the structure's order.", "Our tests had no ²H. Where water or a CH₃, NH₃ or NH₄ group turns, a measured coupling is an average, and can be far smaller.", "The remaining notes are on the crystal's structure and ground state.", "The gap in r²SCAN is typically 20 to 30% too narrow, by our tests."], "structure": {"cell": {"a": 5.568, "b": 5.313, "c": 10.403, "beta": 120.66}, "sites": [["Zn", "2a", 0, 0, 0], ["H", "4e", 0.301, 0.034, 0.5327], ["Se", "4e", 0.3195, 0.6878, 0.3335], ["O", "4e", 0.1626, 0.5651, 0.7237], ["O", "4e", 0.2669, 0.742, 0.4784], ["O", "4e", 0.3202, 0.2088, 0.5742]], "relaxed_in": "r²SCAN", "starting_structure": "a guess, made by putting other elements into another crystal's structure, and relaxing or resizing it with learned potentials"}, "values": {"sites": {"Zn": {"Vzz_1e21_V_per_m2": 4.22, "asymmetry": 0.46, "Vzz_axis": "at 86° to its shortest bond (to O)", "isotope": "67Zn", "quadrupole_coupling_size_MHz": 12.4, "highest_NQR_line_MHz": 3.59}, "H": {"Vzz_1e21_V_per_m2": 2.57, "asymmetry": 0.15, "isotope": "2H", "quadrupole_coupling_size_MHz": 0.177, "highest_NQR_line_MHz": 0.14}, "Se": {"Vzz_1e21_V_per_m2": -39.0, "asymmetry": 0.45}, "O1": {"Vzz_1e21_V_per_m2": 14.2, "asymmetry": 0.11, "isotope": "17O", "quadrupole_coupling_size_MHz": 8.79, "highest_NQR_line_MHz": 2.63}, "O2": {"Vzz_1e21_V_per_m2": 14.2, "asymmetry": 0.32, "isotope": "17O", "quadrupole_coupling_size_MHz": 8.76, "highest_NQR_line_MHz": 2.58}, "O3": {"Vzz_1e21_V_per_m2": -13.7, "asymmetry": 0.79, "isotope": "17O", "quadrupole_coupling_size_MHz": 8.46, "highest_NQR_line_MHz": 2.32}}}, "ground_state": {"method": "r²SCAN", "program": "dft", "energy_above_hull_meV_per_atom": 0, "magnetic_order": "none"}, "run_times": {"this_property": ["r²SCAN single point with electric field gradients (22 atoms, 150 k-points): 17 s on 16 vCPUs (Intel Xeon)."]}}